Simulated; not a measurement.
{"formula": "CaLa2PdO6", "space_group": "P2_1/c", "property": "phonon spectrum", "method": {"name": "harmonic phonons by finite displacements in r²SCAN", "program": "The DFT code for the forces and phonopy 4.13 for the interpolation, with our own scripts for the force constants and sums", "known_error": "In our tests of r²SCAN on insulators without moments, the highest optical frequency at Γ, without any longitudinal shift, was typically 1.3% from the measured one (91 crystals) and the entropy at 298 K 1.2% (62), with nine in ten within about 6 and 4%, but one soft polar mode was 30% too low."}, "notes": ["The force constants are from frozen waves at 8 distinct wavevectors, on a superlattice that is at least 11 Å across.", "The LO–TO splitting is from Born charges and ε∞ found by perturbation theory with r²SCAN.", "The optical frequencies at Γ are without the shift of the longitudinal modes.", "The sums over the modes are given whether or not the crystal survives to each temperature, and leave out anharmonicity and thermal expansion.", "An instability between the calculated wavevectors could be missed, as could a weak one to a uniform strain.", "The Debye temperature is that of a Debye spectrum with the same mean frequency, and can lie far from the usual one, which rests on the sound waves.", "The dispersion's lines are in the reciprocal axes of the conventional cell, and run from Γ up to the wave that doubles the primitive cell. A point with * is interpolated, which is least sure for the lowest branches, and can make a real mode imaginary. At ζ = 0 the longitudinal modes have their shift for that direction.", "Wavevectors q are in the reciprocal axes of the conventional cell.", "The remaining notes are on the crystal's structure and ground state.", "In our tests on compounds of Rh, Ir, Pd, Pt or Au with oxygen or a halogen, the gap in r²SCAN was typically 30 to 50% narrower than HSE06's, which may itself be too wide."], "structure": {"cell": {"a": 5.681, "b": 5.91, "c": 9.891, "beta": 124.59}, "sites": [["Ca", "2a", 0, 0, 0], ["La", "4e", 0.2649, 0.0558, 0.749], ["Pd", "2d", 0.5, 0, 0.5], ["O", "4e", 0.1606, 0.0402, 0.267], ["O", "4e", 0.266, 0.6868, 0.0523], ["O", "4e", 0.379, 0.2171, 0.06]], "relaxed_in": "r²SCAN", "starting_structure": "a calculated one from the Alexandria database"}, "values": {"has_imaginary_modes": false, "highest_frequency_cm-1": 647, "optical_frequencies_at_gamma_cm-1": [77, 91, 97, 110, 117, 122, 124, 124, 127, 139, 147, 152, 155, 159, 178, 186, 197, 217, 231, 243, 260, 260, 270, 271, 276, 279, 290, 292, 303, 304, 308, 321, 342, 355, 358, 362, 367, 374, 375, 376, 390, 390, 436, 444, 455, 519, 520, 533, 551, 552, 566, 566, 571, 573, 603, 618, 622], "highest_longitudinal_frequency_at_gamma_cm-1": 647, "frequencies_at_zone_boundary_cm-1": {"q = (0, 0, 1/2)": [54, 54, 60, 60, 91, 91, 104, 104, 123, 123, 139, 139, 144, 144, 149, 149, 184, 184, 211, 211, 213, 213, 243, 243, 262, 262, 274, 274, 290, 290, 298, 298, 314, 314, 331, 331, 346, 346, 370, 370, 372, 372, 390, 390, 430, 430, 448, 448, 523, 523, 551, 551, 565, 565, 572, 572, 622, 622, 624, 624], "q = (0, 1/2, 1/2)": [65, 65, 84, 84, 89, 89, 96, 96, 113, 113, 130, 130, 162, 162, 168, 168, 178, 178, 203, 203, 203, 203, 238, 238, 261, 261, 276, 276, 278, 278, 292, 292, 319, 319, 339, 339, 343, 343, 363, 363, 364, 364, 384, 384, 446, 446, 453, 453, 526, 526, 545, 545, 574, 574, 579, 579, 626, 626, 634, 634], "q = (1/2, 0, 0)": [67, 72, 79, 88, 91, 97, 100, 105, 111, 116, 120, 122, 155, 155, 158, 166, 179, 188, 193, 198, 203, 214, 237, 237, 246, 251, 272, 279, 287, 288, 299, 305, 306, 311, 328, 331, 333, 337, 358, 362, 370, 373, 379, 385, 445, 457, 462, 472, 530, 535, 542, 544, 569, 569, 574, 580, 627, 628, 629, 635], "q = (1/2, 1/2, 0)": [69, 69, 79, 79, 85, 85, 97, 97, 110, 110, 128, 128, 162, 162, 165, 165, 175, 175, 178, 178, 198, 198, 248, 248, 254, 254, 272, 272, 277, 277, 320, 320, 326, 326, 332, 332, 340, 340, 362, 362, 370, 370, 379, 379, 436, 436, 455, 455, 535, 535, 554, 554, 564, 564, 578, 578, 608, 608, 622, 622], "q = (1/2, 1/2, 1/2)": [70, 70, 80, 80, 90, 90, 95, 95, 111, 111, 139, 139, 139, 139, 158, 158, 170, 170, 184, 184, 203, 203, 248, 248, 262, 262, 271, 271, 279, 279, 313, 313, 322, 322, 329, 329, 349, 349, 367, 367, 370, 370, 388, 388, 444, 444, 447, 447, 532, 532, 539, 539, 572, 572, 573, 573, 603, 603, 620, 620], "q = (1/2, 0, 1/2)": [72, 72, 88, 88, 93, 93, 96, 96, 111, 111, 132, 132, 141, 141, 166, 166, 174, 174, 192, 192, 210, 210, 240, 240, 251, 251, 280, 280, 289, 289, 301, 301, 305, 305, 333, 333, 341, 341, 362, 362, 371, 371, 384, 384, 444, 444, 462, 462, 531, 531, 546, 546, 570, 570, 575, 575, 623, 623, 630, 630], "q = (0, 1/2, 0)": [72, 72, 87, 87, 97, 97, 107, 107, 110, 110, 117, 117, 137, 137, 173, 173, 177, 177, 194, 194, 213, 213, 244, 244, 261, 261, 273, 273, 282, 282, 297, 297, 324, 324, 326, 326, 345, 345, 362, 362, 371, 371, 384, 384, 439, 439, 453, 453, 539, 539, 542, 542, 566, 566, 579, 579, 620, 620, 631, 631]}, "dispersion_cm-1": {"(ζ, 0, 0)": {"ζ = 0": [0, 0, 0, 77, 91, 97, 110, 117, 122, 124, 124, 133, 139, 152, 155, 159, 178, 186, 196, 197, 217, 231, 243, 260, 261, 270, 271, 279, 288, 292, 297, 304, 307, 311, 321, 342, 355, 359, 361, 367, 374, 376, 378, 390, 423, 436, 444, 455, 519, 520, 547, 551, 566, 566, 571, 573, 603, 618, 622, 644], "ζ = 1/4*": [42, 61, 77, 79, 83, 85, 93, 113, 119, 123, 125, 140, 151, 153, 161, 162, 170, 175, 189, 191, 205, 223, 245, 251, 252, 266, 268, 286, 288, 293, 295, 303, 308, 309, 328, 332, 341, 345, 369, 369, 372, 374, 379, 386, 435, 444, 455, 456, 526, 526, 545, 550, 567, 571, 572, 576, 616, 623, 625, 639], "ζ = 1/2": [67, 72, 79, 88, 91, 97, 100, 105, 111, 116, 120, 122, 155, 155, 158, 166, 179, 188, 193, 198, 203, 214, 237, 237, 246, 251, 272, 279, 287, 288, 299, 305, 306, 311, 328, 331, 333, 337, 358, 362, 370, 373, 379, 385, 445, 457, 462, 472, 530, 535, 542, 544, 569, 569, 574, 580, 627, 628, 629, 635]}, "(0, ζ, 0)": {"ζ = 0": [0, 0, 0, 77, 91, 97, 113, 117, 122, 124, 124, 127, 139, 147, 152, 155, 178, 179, 197, 202, 217, 231, 250, 260, 262, 270, 272, 276, 279, 290, 302, 303, 308, 313, 321, 343, 358, 361, 367, 374, 375, 375, 376, 390, 402, 439, 444, 455, 519, 533, 542, 552, 566, 566, 571, 573, 603, 618, 622, 647], "ζ = 1/4*": [42, 50, 68, 80, 90, 98, 109, 111, 117, 121, 122, 130, 137, 146, 161, 164, 171, 182, 188, 188, 218, 220, 250, 254, 266, 267, 273, 275, 277, 290, 297, 298, 312, 318, 325, 342, 346, 357, 357, 370, 372, 375, 381, 389, 418, 443, 445, 457, 531, 536, 539, 551, 553, 571, 575, 579, 608, 621, 624, 642], "ζ = 1/2": [72, 72, 87, 87, 97, 97, 107, 107, 110, 110, 117, 117, 137, 137, 173, 173, 177, 177, 194, 194, 213, 213, 244, 244, 261, 261, 273, 273, 282, 282, 297, 297, 324, 324, 326, 326, 345, 345, 362, 362, 371, 371, 384, 384, 439, 439, 453, 453, 539, 539, 542, 542, 566, 566, 579, 579, 620, 620, 631, 631]}, "(0, 0, ζ)": {"ζ = 0": [0, 0, 0, 77, 91, 97, 110, 117, 122, 124, 124, 139, 139, 148, 152, 159, 178, 186, 192, 197, 217, 231, 243, 260, 268, 270, 271, 277, 279, 292, 302, 304, 307, 312, 321, 342, 355, 358, 361, 367, 374, 376, 390, 390, 408, 436, 445, 455, 520, 521, 550, 551, 566, 566, 571, 573, 603, 618, 622, 636], "ζ = 1/4*": [28, 32, 60, 75, 82, 90, 104, 112, 119, 126, 130, 142, 142, 147, 148, 160, 177, 192, 200, 200, 215, 221, 238, 262, 262, 268, 270, 276, 279, 296, 300, 302, 307, 312, 325, 343, 346, 351, 368, 369, 372, 372, 390, 390, 417, 436, 445, 453, 521, 522, 550, 551, 565, 566, 571, 573, 611, 619, 623, 633], "ζ = 1/2": [54, 54, 60, 60, 91, 91, 104, 104, 123, 123, 139, 139, 144, 144, 149, 149, 184, 184, 211, 211, 213, 213, 243, 243, 262, 262, 274, 274, 290, 290, 298, 298, 314, 314, 331, 331, 346, 346, 370, 370, 372, 372, 390, 390, 430, 430, 448, 448, 523, 523, 551, 551, 565, 565, 572, 572, 622, 622, 624, 624]}}, "density_of_states": {"bin_width_cm-1": 40, "percent_of_modes": [0, 5, 11, 8, 9, 4, 10, 9, 8, 9, 1, 5, 0, 7, 6, 6, 0]}, "mean_frequency_cm-1": 310, "mean_frequency_by_element_cm-1": {"Ca": 271, "La": 125, "Pd": 265, "O": 386}, "debye_temperature_of_the_mean_frequency_K": 595, "widest_gap_cm-1": 47, "branch_groups": [{"branches": 44, "range_cm-1": [0, 391], "kinetic_energy_percent": {"O": 49, "La": 27, "Ca": 13, "Pd": 11}}, {"branches": 4, "range_cm-1": [402, 472], "kinetic_energy_percent": {"O": 93}}, {"branches": 8, "range_cm-1": [519, 580], "kinetic_energy_percent": {"O": 89}}, {"branches": 4, "range_cm-1": [603, 647], "kinetic_energy_percent": {"O": 93}}], "zero_point_energy_meV_per_atom": 57.7, "vibrational_free_energy_meV_per_atom": {"50 K": 57, "100 K": 55, "200 K": 45, "298 K": 26, "600 K": -70, "1000 K": -254}, "vibrational_entropy_J_per_K_mol_atoms": {"50 K": 1.7, "100 K": 5.9, "200 K": 14.8, "298 K": 22.2, "600 K": 37.7, "1000 K": 50.0}, "isochoric_heat_capacity_J_per_K_mol_atoms": {"50 K": 3.6, "100 K": 9.1, "200 K": 16.6, "298 K": 20.2, "600 K": 23.5, "1000 K": 24.4}, "isochoric_specific_heat_at_298_K_J_per_g_K": 0.388, "mean_on_site_force_constant_N_per_m": {"Ca": 193, "La": 166, "Pd": 583, "O": 163}, "rms_displacement_along_one_axis_at_298_K_Å": {"Ca": 0.072, "La": 0.077, "Pd": 0.056, "O": 0.091}, "rms_displacement_along_one_axis_at_0_K_Å": {"Ca": 0.043, "La": 0.034, "Pd": 0.029, "O": 0.059}, "rms_displacement_by_axis_at_298_K_Å": {"Ca": {"a": 0.073, "b": 0.071, "c": 0.075}, "La": {"a": 0.079, "b": 0.074, "c": 0.079}, "Pd": {"a": 0.056, "b": 0.055, "c": 0.056}, "O": {"a": 0.09, "b": 0.089, "c": 0.092}}}, "ground_state": {"method": "r²SCAN", "program": "dft", "energy_above_hull_meV_per_atom": 0, "magnetic_order": "none"}, "notes_on_the_results": {"notes": ["The zone's boundary is listed only where a wave doubles the cell. The softest mode there has 61% of its kinetic energy on La, 18% on O and 14% on Pd, and moves the atoms mostly along a."]}, "run_times": {"this_property": ["r²SCAN single point (20 atoms, 96 k-points): 39 s on 4 vCPUs (AMD EPYC).", "r²SCAN single point, 145 runs: from 15 s (20 atoms, 96 k-points) to 49 s (40 atoms, 48 k-points) on 16 vCPUs (AMD EPYC), summing to 76 min.", "r²SCAN DFPT permittivity and Born charges with their ground state (20 atoms, 60 k-points, further k-points of its own for the field's response): 22 s on 16 vCPUs (AMD EPYC).", "phonopy, phonon spectrum and thermal properties from given force constants (20 atoms): 7 s on 4 vCPUs (AMD EPYC).", "phonopy, phonon density of states from given force constants (20 atoms): 4 s on 4 vCPUs (AMD EPYC).", "phonopy, phonon dispersion from given force constants (20 atoms): 3 s on 4 vCPUs (AMD EPYC).", "Together these used 20 vCPU-hours."]}}